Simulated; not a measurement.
{"formula": "BaFeTeO6", "space_group": "C2", "property": "surface energy and band edges", "of": {"face": "(1 1 1)", "terminations": ["O, with 2 O at 1.31 Å beneath it as cut", "O, with Te at 0.42 Å, O at 0.80 Å and Ba at 0.99 Å beneath it as cut"]}, "method": {"name": "r²SCAN on a slab", "program": "dft"}, "notes": ["The cut parts a slightly buckled plane of atoms, and a face that ends in the whole plane can have very different values.", "The cut breaks 7.9 Ba–O (2.70 to 2.71 Å) and 5.3 Te–O (1.89 to 1.95 Å) bonds per nm², for the two new faces together.", "The slab's two sides differ, so its energy and stress are their means, and any pair of numbers is in the order of the terminations.", "The slab is bare and stoichiometric. A learned potential (PET-OMat) chose its cut.", "The values leave out spin–orbit coupling.", "The remaining notes are on the crystal's structure and ground state.", "r²SCAN can choose the wrong magnetic order, or give one to a crystal that really has none."], "caution": "Some of these results are doubtful; see the notes after them.", "values": {"mean_surface_energy_J_per_m2": null, "ionisation_energy_eV": null, "electron_affinity_eV": null}, "structure": {"cell": {"a": 5.286, "b": 8.738, "c": 5.794, "beta": 91.95}, "sites": [["Ba", "2a", 0, 0, 0], ["Fe", "2b", 0, 0.6752, 0.5], ["Te", "2b", 0, 0.3368, 0.5], ["O", "4c", 0.1093, 0.5137, 0.6859], ["O", "4c", 0.1839, 0.2059, 0.7041], ["O", "4c", 0.1936, 0.8169, 0.6758]], "relaxed_in": "r²SCAN", "starting_structure": "a calculated one from the Alexandria database", "slab": {"atoms": 90, "thickness_A": 17.6, "surface_cell": {"a": 7.79, "b": 10.21, "gamma": 106.9}}}, "ground_state": {"method": "r²SCAN", "program": "dft", "energy_above_hull_meV_per_atom": 0, "magnetic_order": "antiferromagnetic"}, "notes_on_the_results": {"notes": ["Those differ slightly, which adds to the error of any difference between the runs, and can by itself fail a check.", "As cut, the slab has an electric field inside, from a polar cut or from charge that passes between its sides, and it wasn't relaxed. Another termination of this face needn't have one. Such a field tilts a slab's levels, and makes its energy depend on its thickness. So its figures are unreliable, and none is given as a value.", "In r²SCAN+U (U = 2.5 eV on Fe) the crystal has a gap of 0.41 eV. Here it's relaxed and cut without the U, which our slabs keep only for closed shells, or for magnets with a clear gap. The slab's d or f electrons may still have settled in other orbitals than the crystal's, which isn't checked directly.", "The remaining notes are on the crystal's structure and ground state.", "The crystal's relaxation began in space group P312 with 9 atoms in the primitive cell, and didn't keep that symmetry.", "Without a U, the gap in r²SCAN of a compound with moments on an open d shell can be several times too narrow."], "on_the_method": {"known_error": "None applies, since it gives no value."}}, "run_times": {"this_property": ["The learned potential PET-OMat, first guess at the structure, which DFT may not use (18 atoms): 10 s on 4 vCPUs (Intel Xeon).", "The learned potential PET-OMat, screening and relaxations of candidate slabs, 6 runs: from 96 s (at most 96 atoms, 1 face) to 8.9 min (at most 96 atoms, 13 faces) on 16 vCPUs (AMD EPYC), summing to 21 min.", "r²SCAN single point, 32 runs (spin-polarised): from 20 s (18 atoms, 120 k-points) to 14 min (90 atoms, 48 k-points, cell with vacuum) on 16 vCPUs (AMD EPYC), summing to 1.9 h.", "r²SCAN single point (108 atoms, 55 k-points, spin-polarised, cell with vacuum): 15 min on 32 vCPUs (AMD EPYC).", "r²SCAN relaxation in a fixed cell, 7 runs (spin-polarised, cell with vacuum): from 72 s (36 atoms, 15 k-points, 6 steps) to 8.2 min (54 atoms, 56 k-points, 10 steps) on 16 vCPUs (AMD EPYC), summing to 30 min.", "HSE06 single point with band energies (18 atoms, 24 k-points, bands at 3 k-points, spin-polarised): 45 s on 16 vCPUs (AMD EPYC).", "r²SCAN single point with band energies (18 atoms, 24 k-points, bands at 1 k-point, spin-polarised): 24 s on 4 vCPUs (AMD EPYC).", "r²SCAN single point with band energies, 3 runs (spin-polarised): from 17 s (18 atoms, 72 k-points, bands at 1 k-point) to 4.7 min (90 atoms, 12 k-points, bands at 17 k-points, cell with vacuum) on 16 vCPUs (AMD EPYC), summing to 8.8 min.", "HSE06 single point, with its SCF unconverged (36 atoms, 16 k-points, spin-polarised, cell with vacuum): 6.6 min on 16 vCPUs (AMD EPYC).", "HSE06 single point (36 atoms, 16 k-points, spin-polarised, cell with vacuum): 3.0 h on 16 vCPUs (AMD EPYC).", "HSE06 single point, 2 runs (spin-polarised, cell with vacuum): 2.1 min (36 atoms, 8 k-points) and 5.3 min (54 atoms, 6 k-points) on 16 vCPUs (AMD EPYC).", "Together these used 106 vCPU-hours.", "These runs were for 8 cuts of its faces together."]}}